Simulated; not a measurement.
{"step": "Al(CH3)2Cl2* → Al(CH3)Cl2* + CH3*", "face": "Al₃Sc(111)", "about": "Part of a network of reactions for the thermal atomic layer deposition of Al3Sc on itself. The slab was cut from the crystal at rev-vdW-DF2's lattice (a = 4.094 Å), and is 7.3 Å thick, with its lowest 50% of atoms held and Al and Sc outermost. In rev-vdW-DF2 it had the lowest surface energy of 9 endings of 5 low-index faces that aren't polar, each in its smallest cell, at chemical potentials midway between those of the film's equilibria with its two neighbouring solids. In rev-vdW-DF2's tests of this slab with Cl, CO and an adatom, a finer k-mesh than the energies' moved an energy of adsorption by up to 0.03 eV (2.3%), a wider cell (where the site was the same) by 0.04 eV (2.8%), and more held layers by 0.11 eV (7.6%), where the percentages are of those energies' mean size.", "method": "Plane-wave PAW DFT in our DFT code. rev-vdW-DF2 made the structures and vibrations, from starts that learned potentials proposed, and r²SCAN+rVV10, optB88-vdW and RPBE are single points on those structures. optB88-vdW is close kin to rev-vdW-DF2, so their agreement shows little, and RPBE has no dispersion, so it binds large fragments too weakly. A star marks what is adsorbed. Each fragment is alone in its cell on a clean face, where a film that grows is crowded and rough. Energies are electronic, with no zero-point energy unless they say so. The slab is Al48Sc16, with its lowest 32 atoms held, in a cell of 1.16 nm² by 27.5 Å, with a dipole correction. Its k-mesh is 2×2 shifted for structures and 3×3 shifted for energies, which are extrapolated from a Gaussian smearing of 0.2 eV. Each energy had a search for lower electronic states. rev-vdW-DF2's also tested for a magnet, and the other methods have spin only where it found one. Wavenumbers are with the slab held still, so by the reduced mass the stretch of a bond to one of its atoms is too low, by up to about half where that atom is much the lighter. Reactants and products are each at their lowest found, and apart, from runs that aren't among those timed here. Atoms count as bonded within 1.22 times the sum of their covalent radii plus 0.1 Å, and hollows of different stacking aren't told apart.", "search": "The learned potential PET-MAD began 36 scans and 80 guesses with the bonds half made, and refined the lowest. Another learned potential climbed from 32 copies of the lowest tops. DFT tried 2 of the lowest paths, and a lower one may exist. Moves between sites and conformers are taken to be faster than the step. One calculator jumped between all these structures, which is the likely cause of any warning on its trajectory's energy.", "known_errors": ["Against 15 barriers of small molecules on Ru, Rh, Ir and NiAl, derived from measurements (three are those of functionals that match molecular beams, one of them RPBE), the mean absolute error was 0.41 eV (46% of the mean size) in rev-vdW-DF2, 0.50 (55%) in r²SCAN+rVV10, 0.35 (39%) in optB88-vdW and 0.16 (18%) in RPBE. On average rev-vdW-DF2 put the 7 from the gas 0.56 eV (77%) too low, the 5 splittings on the surface 0.29 eV (31%) too low and the 3 recombinations 0.28 eV (22%) too high. In rev-vdW-DF2, 29 differences between them of over 0.2 eV (0.87 on average) were 58% off, and 86% had the right sign. So rev-vdW-DF2 missed our pass mark (0.2 eV and 25%, with differences under 50% off and 85% right in sign). RPBE met it. Trends between faces are barely tested. No measured case had a halogen, a precursor or a large ligand, or was on Mo or a silicide.", "In all 26 whole reactions that were checked against tabulated enthalpies (of metal halides, carbonyls and RuO₄), all four methods put the way from the gaseous precursor to the film too far uphill, by a mean 1.6 to 1.9 eV a molecule (47% to 57% of the mean size). Their spread doesn't show this error, and how it's shared among the steps is unknown.", "A random 162 steps were searched again on PET-MAD alone, about three times as hard and from another seed. In rev-vdW-DF2 its top was over 0.1 eV lower (about 14% of a typical barrier) in 24, and that much higher in 11. Only 10 of the lower ones were converged saddles that lead to the products, and those were at most 0.5 eV lower.", "As a test of the program alone, VASP made r²SCAN+rVV10 single points on the same structures for 1099 steps of smaller fragments without spin. Its barriers differed from our DFT code's by a mean 0.004 eV (0.6% of their mean size), and by at most 0.03."], "outcome": "On the lowest proposed path DFT couldn't converge this step's saddle, so the barrier is only an estimate, which may be too high or too low. The top is no stationary point: DFT relaxed it with its reacting coordinates held where PET-MAD's path was highest, and with springs on any other bond within the adsorbate that was about to part. ", "reaction_energy_eV": {"rev-vdW-DF2": -0.29, "r²SCAN+rVV10": -0.37, "optB88-vdW": -0.19, "RPBE": -0.09, "range": "0.28 eV, 119% of their mean size (0.18 eV without RPBE)", "signs": "agree"}, "in_rev-vdW-DF2": {"apart": {"Al(CH3)2Cl2*": "Cl to 1 Sc (×2)", "Al(CH3)Cl2*": "Al to 2 Al and 1 Sc; Cl to 1 Sc; Cl to 1 Al and 1 Sc", "CH3*": "C to 1 Al and 1 Sc; H to 1 Sc"}, "at_the_top": {"bonds_to_the_slab_Å": {"Al1–Al(s)": [2.59, 2.94], "Al1–Sc(s)": [3.32], "C6–Al(s)": [2.17], "C6–Sc(s)": [2.64], "Cl10–Al(s)": [2.35], "Cl10–Sc(s)": [2.83], "Cl11–Sc(s)": [2.62]}, "own_bonds_Å": {"Al1–C2": 1.96, "Al1–Cl10": 2.72, "Al1–Cl11": 2.33}, "bader_charge_e": -1.84, "bader_charges_e": {"Al1": 1.28, "C2": -0.69, "C6": -0.71, "Cl10": -0.86, "Cl11": -0.82}, "work_function_eV": {"clean": 4.43, "with_it": 4.37}, "d_band_centre_of_the_bonded_atoms_when_clean_eV": 1.95, "largest_move_of_a_slab_atom_Å": 0.31, "wavenumbers_cm-1": "64i 41 59 76 77 101 135 137 160 181 205 226 289 308 317 340 600 619 641 658 689 1167 1250 1319 1384 1393 1395 2768 2867 2912 2930 3009 3025", "structure_Å": "Al1 0.00 0.00 2.14; C2 -0.89 0.38 3.84; H3 -1.99 0.31 3.75; H4 -0.56 -0.31 4.63; H5 -0.63 1.41 4.16; C6 1.24 -2.79 1.77; H7 0.93 -2.16 2.64; H8 2.32 -2.93 1.91; H9 0.78 -3.78 2.03; Cl10 -1.61 -2.18 1.99; Cl11 2.20 0.58 2.64; Sc(s) 2.39 0.99 0.06; Al(s) -0.55 1.03 -0.17; Al(s) 1.17 -1.60 -0.04; Sc(s) -0.45 -3.91 0.08; Al(s) -2.03 -1.34 -0.16"}}, "run_times": ["a search for a fragment's poses with the learned potential PET-MAD (75 atoms): 761 s on 16 vCPUs (AMD EPYC).", "a search for a step's saddles with the learned potential PET-MAD (75 atoms): 3,458 s on 16 vCPUs (AMD EPYC).", "rev-vdW-DF2 search for a saddle and its ends in our DFT code, with the learned potential PET-MAD choosing the steps, 2 runs (75 atoms): 598 to 2,745 s each on 16 vCPUs (AMD EPYC).", "rev-vdW-DF2 relaxation of a slab in our DFT code (64 atoms): 17 s on 16 vCPUs (AMD EPYC).", "rev-vdW-DF2 single point on a slab in our DFT code, with a search for lower electronic states, 3 runs (64 to 75 atoms): 16 to 180 s each on 16 vCPUs (AMD EPYC).", "r²SCAN+rVV10 single point on a slab in our DFT code, with a search for lower electronic states, 2 runs (64 to 75 atoms): 87 to 144 s each on 16 vCPUs (AMD EPYC).", "optB88-vdW single point on a slab in our DFT code, with a search for lower electronic states, 2 runs (64 to 75 atoms): 23 to 42 s each on 16 vCPUs (AMD EPYC).", "RPBE single point on a slab in our DFT code, with a search for lower electronic states, 2 runs (64 to 75 atoms): 19 to 30 s each on 16 vCPUs (AMD EPYC).", "searches for saddles and their ends with a learned potential, and not DFT (75 atoms): 28 s on one shared H100.", "rev-vdW-DF2 force constants of an adsorbate by finite differences in our DFT code, 2 runs (75 atoms): 454 to 544 s each on 16 vCPUs (AMD EPYC)."]}